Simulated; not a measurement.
{"formula": "FeRuIr3", "space_group": "C2/m", "property": "altermagnetism and spin splitting", "method": {"name": "r²SCAN", "program": "dft", "known_error": "Its classing of a given order agreed with a second analysis for all 137 antiferromagnets in our tests, so it is as sure as the calculated order and structure."}, "notes": ["The values leave out spin–orbit coupling.", "The remaining notes are on the crystal's structure and ground state.", "r²SCAN puts the magnetic metals Cr, Fe and Co too low in energy beside many of their compounds, so one that has been made can seem unstable, most of all where that element is among its competing phases.", "r²SCAN can give a metal moments that are too large, or that the real one lacks, and can choose the wrong order."], "values": {"is_altermagnet": false, "largest_spin_moment_within_a_sphere_μB": 3.05}, "structure": {"cell": {"a": 9.799, "b": 2.716, "c": 10.299, "beta": 93.23}, "sites": [["Fe", "4i", 0.1355, 0, 0.4848], ["Ru", "4i", 0.3333, 0, 0.0829], ["Ir", "4i", 0.0675, 0, 0.1167], ["Ir", "4i", 0.2654, 0, 0.7128], ["Ir", "4i", 0.4667, 0, 0.3245]], "relaxed_in": "r²SCAN", "starting_structure": "a calculated one from the Alexandria database"}, "ground_state": {"method": "r²SCAN", "program": "dft", "energy_above_hull_meV_per_atom": 60, "magnetic_order": "antiferromagnetic"}, "notes_on_the_results": {"notes": ["In the calculated order, spins are parallel out to 2.63 Å, and opposed in all of the Fe–Fe pairs at 2.69 Å and in none at 2.72 Å. The real crystal's pattern can be another.", "It isn't an altermagnet, since a translation takes one spin's atoms to the other's, which makes the two spins' bands the same at every k-point. None of the orders that were searched is one.", "The remaining notes are on the crystal's structure and ground state.", "Against the structure on which the magnetic orders were first compared, the lowest one's relaxation shifts atoms by up to 0.07 Å."]}}